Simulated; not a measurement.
{"material": "amorphous Pr₀.₇Ga₀.₃O₁.₅ on Ge", "family": "amorphous insulators on silicon, germanium and other cubic channels", "design": {"channel": "Ge", "host": "Pr", "guest": "Ga", "share": 0.3, "nitrogen": 0}, "what": "one periodic stack of amorphous Pr₀.₇Ga₀.₃O₁.₅ and Ge(001), with two interfaces", "formula": "Ga15Pr35Ge88O91", "method": "A stack is periodic, with two abrupt interfaces on Ge(001), and has no native oxide, interlayer, hydrogen or fixed charge. The insulator has just enough extra anions to take the electrons of the faces' cut bonds. The insulator was melted and quenched between the faces by the learned potential PET-MAD, with every mass set to 25 u, under restraints that keep the channel whole, its back bonds free of anions, the anions apart and the film unpolarised. Then r²SCAN relaxed it for up to about eight steps at one k-point, with the channel's inner planes held, and lined up the two sides by the potentials at their atoms. The insulator's edges are medians over 6 cells of the glass alone, which PET-MAD quenched and r²SCAN relaxed. They are from PBE0 with 1/ε∞ of exact exchange, in one snapshot of PET-MAD's zero-point and 300 K vibrations. The channel's edges are HSE06's at r²SCAN's lattice, with the valence edge raised as spin–orbit coupling raises r²SCAN's. The code is our DFT code, but for the channel's lattice and spin–orbit shift and the glass's ε∞, which are VASP's.", "check_against_measurements": {"summary": "This method failed its check, against internal photoemission from one group on 12 channels and photoemission from seven groups on silicon. Between channels, a change in the insulator's conduction edge over the channel's valence edge was 0.68 eV off (root mean square), where 0.5 was allowed and predicting no change gives 0.70. A change of insulator was 0.69 eV off for electrons, against 0.64, and 0.87 for holes, against 0.92. Without silica, both were about twice as far off as predicting no change. Against internal photoemission, the conduction edges of insulators other than silica lay 0.5 eV too low on silicon, on average, and 0.5 eV too high on germanium. Barriers for holes were 0.7 eV too high on average, and Al₂O₃'s and HfO₂'s on silicon 0.9 to 2.3 eV too high. Nine of the alloy channels weren't compared, SiGe among them. The channel's gap, which the barrier for electrons subtracts, is unchecked, as are the density, the permittivity and the bonds.", "properties": {}}, "known_limit": "Where our DFT code holds a lanthanide's 4f shell in the core, it uses pslibrary's PAW files with an added f projector. That projector was set by agreement with VASP, so a repeat in VASP isn't wholly independent.", "caveats": ["The potential feels no long-range field, and it sets where the ions near the interface end up, and so the interface's dipole. Melting eight pairs again in r²SCAN moved their mean barriers by up to 0.7 eV, and the standard errors leave that out.", "A stack has a gap if r²SCAN gives it over 0.3 eV at its one k-point. The others are averaged in, and the mean is unsound if they are the majority.", "The learned potential treated Pr as La. DFT has Pr with its 4f shell in the core, so the edges leave out any 4f levels.", "By our own rule, a cell is partly crystallised if its cations' strongest Bragg peak is over half a perfect crystal's. Glassy ones have 0.15 to 0.4 of it, and some lie between.", "The hybrid's gaps of these glasses can miss those of real films by about 2 eV either way. Silica's is 9.9 eV against a measured 8.9 (Afanas'ev and Stesmans, 2000)."], "this_stack": {"electron_barrier_ev": 2.462, "hole_barrier_ev": 2.073, "r2scan_gap_at_one_k_point_ev": 0.921}, "mean_of_all_stacks": {"electron_barrier_ev": 2.487, "hole_barrier_ev": 2.048, "percent_with_a_gap": 80.0}, "partly_crystallised": false, "strongest_bragg_peak_of_the_cations": 0.248, "mean_atom_of_the_channel_faces": {"bonds_to_insulator_anions": 2.0, "bonds_to_insulator_cations": 0.0, "bonds_along_the_face": 0.0, "share_with_under_four_bonds": 0.0}, "largest_force_left_ev_angstrom": 0.073, "quench_ps": 13.8, "structure_from_learned_potential": {"lattice_angstrom": [[11.361, 0.0, 0.0], [0.0, 11.361, 0.0], [0.0, 0.0, 33.851]], "sites_fractional": [["Ge", 0.0268, 0.0178, 0.4186], ["Ge", 0.2444, 0.2288, 0.414], ["Ge", 0.9955, 0.4588, 0.4201], ["Ge", 0.2614, 0.76, 0.4224], ["Ge", 0.4908, 0.9693, 0.426], ["Ge", 0.7686, 0.2715, 0.4197], ["Ge", 0.529, 0.5125, 0.4213], ["Ge", 0.7345, 0.7283, 0.4233], ["Ge", 0.1271, 0.363, 0.3736], ["Ge", 0.3914, 0.1144, 0.3796], ["Ge", 0.1298, 0.8723, 0.3779], ["Ge", 0.3762, 0.6179, 0.3818], ["Ge", 0.6364, 0.3819, 0.3761], ["Ge", 0.8745, 0.1229, 0.38], ["Ge", 0.6266, 0.8674, 0.3802], ["Ge", 0.8825, 0.618, 0.3831], ["Ge", 0.9946, 0.2436, 0.3346], ["Ge", 0.2551, 0.0006, 0.3364], ["Ge", 0.9993, 0.7473, 0.3382], ["Ge", 0.2512, 0.5001, 0.3368], ["Ge", 0.5049, 0.2518, 0.3374], ["Ge", 0.7482, 0.9976, 0.338], ["Ge", 0.4975, 0.7467, 0.3374], ["Ge", 0.7581, 0.5066, 0.3355], ["Ge", 0.125, 0.125, 0.2937], ["Ge", 0.375, 0.375, 0.2937], ["Ge", 0.125, 0.625, 0.2937], ["Ge", 0.375, 0.875, 0.2937], ["Ge", 0.625, 0.125, 0.2937], ["Ge", 0.875, 0.375, 0.2937], ["Ge", 0.625, 0.625, 0.2937], ["Ge", 0.875, 0.875, 0.2937], ["Ge", 0.0, 0.0, 0.2517], ["Ge", 0.25, 0.25, 0.2517], ["Ge", 0.0, 0.5, 0.2517], ["Ge", 0.25, 0.75, 0.2517], ["Ge", 0.5, 0.0, 0.2517], ["Ge", 0.75, 0.25, 0.2517], ["Ge", 0.5, 0.5, 0.2517], ["Ge", 0.75, 0.75, 0.2517], ["Ge", 0.125, 0.375, 0.2098], ["Ge", 0.375, 0.125, 0.2098], ["Ge", 0.125, 0.875, 0.2098], ["Ge", 0.375, 0.625, 0.2098], ["Ge", 0.625, 0.375, 0.2098], ["Ge", 0.875, 0.125, 0.2098], ["Ge", 0.625, 0.875, 0.2098], ["Ge", 0.875, 0.625, 0.2098], ["Ge", 0.0, 0.25, 0.1678], ["Ge", 0.25, 0.0, 0.1678], ["Ge", 0.0, 0.75, 0.1678], ["Ge", 0.25, 0.5, 0.1678], ["Ge", 0.5, 0.25, 0.1678], ["Ge", 0.75, 0.0, 0.1678], ["Ge", 0.5, 0.75, 0.1678], ["Ge", 0.75, 0.5, 0.1678], ["Ge", 0.125, 0.125, 0.1259], ["Ge", 0.375, 0.375, 0.1259], ["Ge", 0.125, 0.625, 0.1259], ["Ge", 0.375, 0.875, 0.1259], ["Ge", 0.625, 0.125, 0.1259], ["Ge", 0.875, 0.375, 0.1259], ["Ge", 0.625, 0.625, 0.1259], ["Ge", 0.875, 0.875, 0.1259], ["Ge", 0.9969, 0.0035, 0.0826], ["Ge", 0.2478, 0.2543, 0.0821], ["Ge", 0.9969, 0.5014, 0.0839], ["Ge", 0.2465, 0.7544, 0.0854], ["Ge", 0.4981, 0.005, 0.0844], ["Ge", 0.7477, 0.2523, 0.0835], ["Ge", 0.4983, 0.502, 0.0819], ["Ge", 0.7481, 0.752, 0.0821], ["Ge", 0.1199, 0.3809, 0.0402], ["Ge", 0.3814, 0.1337, 0.0412], ["Ge", 0.1224, 0.8746, 0.0427], ["Ge", 0.3689, 0.6351, 0.0428], ["Ge", 0.6258, 0.3757, 0.04], ["Ge", 0.8727, 0.1316, 0.0402], ["Ge", 0.6211, 0.8838, 0.0418], ["Ge", 0.8737, 0.624, 0.0409], ["Ge", 0.9775, 0.2747, 0.9974], ["Ge", 0.2669, 0.9886, 0.005], ["Ge", 0.0141, 0.7342, 0.0005], ["Ge", 0.2224, 0.5347, 0.0018], ["Ge", 0.5201, 0.2383, 0.9956], ["Ge", 0.728, 0.0248, 0.9995], ["Ge", 0.4725, 0.7825, 0.002], ["Ge", 0.7685, 0.482, 0.9985], ["Ga", 0.2456, 0.4555, 0.8565], ["O", 0.9845, 0.5565, 0.6589], ["O", 0.3698, 0.8457, 0.7246], ["O", 0.7033, 0.5327, 0.955], ["O", 0.6845, 0.2297, 0.4606], ["Pr", 0.6808, 0.4039, 0.7708], ["O", 0.1726, 0.2561, 0.7475], ["O", 0.6201, 0.6296, 0.4423], ["O", 0.9115, 0.0656, 0.8811], ["O", 0.3734, 0.864, 0.439], ["O", 0.6112, 0.4661, 0.7103], ["Pr", 0.25, 0.7218, 0.7664], ["Pr", 0.3862, 0.8264, 0.5148], ["O", 0.2893, 0.3252, 0.8266], ["O", 0.5437, 0.859, 0.5553], ["O", 0.8038, 0.7662, 0.7252], ["O", 0.0074, 0.6313, 0.5269], ["O", 0.1235, 0.6385, 0.9793], ["Pr", 0.5885, 0.8359, 0.7289], ["O", 0.214, 0.7327, 0.4715], ["Pr", 0.9702, 0.2659, 0.877], ["O", 0.471, 0.0632, 0.8876], ["O", 0.2108, 0.5934, 0.8319], ["O", 0.264, 0.6394, 0.6543], ["O", 0.0594, 0.1806, 0.8172], ["O", 0.0782, 0.4758, 0.4645], ["O", 0.8586, 0.5038, 0.7429], ["Pr", 0.9978, 0.9803, 0.8075], ["O", 0.7773, 0.7751, 0.4705], ["O", 0.2909, 0.2847, 0.46], ["Ga", 0.2034, 0.3896, 0.4874], ["Pr", 0.9258, 0.4212, 0.5264], ["O", 0.3984, 0.4745, 0.8789], ["O", 0.1351, 0.1695, 0.5994], ["Pr", 0.8626, 0.9127, 0.5154], ["O", 0.8313, 0.7592, 0.6418], ["O", 0.256, 0.7139, 0.5536], ["O", 0.8776, 0.3831, 0.9795], ["O", 0.2103, 0.1384, 0.8847], ["O", 0.5707, 0.0308, 0.7587], ["O", 0.0995, 0.7998, 0.8021], ["Pr", 0.2754, 0.8988, 0.6673], ["O", 0.0891, 0.7462, 0.7128], ["O", 0.3303, 0.0107, 0.5275], ["O", 0.6911, 0.8901, 0.874], ["Pr", 0.6823, 0.6461, 0.5226], ["Ga", 0.5821, 0.0741, 0.6529], ["O", 0.1153, 0.2842, 0.5197], ["Ga", 0.1552, 0.313, 0.5728], ["O", 0.1709, 0.3511, 0.6601], ["O", 0.4353, 0.6254, 0.7631], ["O", 0.0306, 0.9798, 0.5519], ["Pr", 0.4893, 0.2876, 0.8451], ["O", 0.5384, 0.9874, 0.4743], ["Ga", 0.1621, 0.6407, 0.5143], ["O", 0.5322, 0.7242, 0.959], ["O", 0.0251, 0.0081, 0.7386], ["Pr", 0.6456, 0.8094, 0.6134], ["O", 0.2549, 0.5053, 0.5192], ["O", 0.466, 0.2979, 0.9513], ["Pr", 0.3357, 0.2384, 0.6412], ["O", 0.9453, 0.8049, 0.9615], ["Pr", 0.737, 0.755, 0.9266], ["O", 0.1705, 0.5267, 0.7279], ["Pr", 0.0046, 0.9928, 0.9345], ["Pr", 0.768, 0.4848, 0.8774], ["O", 0.7919, 0.7769, 0.5611], ["Pr", 0.492, 0.5242, 0.9378], ["O", 0.1414, 0.1216, 0.434], ["O", 0.115, 0.8776, 0.893], ["O", 0.3317, 0.0887, 0.8062], ["O", 0.8128, 0.5406, 0.5758], ["O", 0.0519, 0.4312, 0.5839], ["Ga", 0.7892, 0.1362, 0.5876], ["O", 0.6251, 0.1302, 0.978], ["Pr", 0.0553, 0.7029, 0.8667], ["Ga", 0.1225, 0.613, 0.6817], ["O", 0.6352, 0.1509, 0.6076], ["O", 0.2418, 0.0937, 0.6905], ["O", 0.0, 0.979, 0.4678], ["Pr", 0.6945, 0.0961, 0.8992], ["Pr", 0.9023, 0.9155, 0.6809], ["O", 0.3695, 0.3547, 0.7066], ["Pr", 0.3139, 0.9457, 0.9041], ["O", 0.0318, 0.2186, 0.9521], ["O", 0.8837, 0.7644, 0.8228], ["Pr", 0.495, 0.9663, 0.8257], ["O", 0.0814, 0.9238, 0.6404], ["Ga", 0.2188, 0.1794, 0.8309], ["O", 0.634, 0.1331, 0.8332], ["Ga", 0.0416, 0.0345, 0.6029], ["Pr", 0.5419, 0.0769, 0.5376], ["Pr", 0.7762, 0.5886, 0.6817], ["O", 0.5823, 0.6972, 0.6724], ["O", 0.2964, 0.4714, 0.9622], ["O", 0.7807, 0.9745, 0.9536], ["O", 0.8796, 0.6454, 0.8964], ["Pr", 0.1559, 0.0788, 0.5087], ["O", 0.4928, 0.4092, 0.6356], ["Pr", 0.4835, 0.637, 0.8344], ["Ga", 0.6094, 0.3466, 0.4896], ["O", 0.8446, 0.2837, 0.5756], ["Ga", 0.2095, 0.3757, 0.7119], ["O", 0.7911, 0.2281, 0.7689], ["O", 0.7487, 0.0499, 0.544], ["O", 0.6105, 0.7886, 0.7998], ["O", 0.5394, 0.5849, 0.5673], ["Ga", 0.7449, 0.8438, 0.825], ["O", 0.3674, 0.8859, 0.9805], ["O", 0.4327, 0.0154, 0.6417], ["O", 0.8848, 0.3621, 0.4416], ["O", 0.6758, 0.9505, 0.6695], ["O", 0.9076, 0.4081, 0.8287], ["Pr", 0.4019, 0.1714, 0.7431], ["O", 0.8927, 0.0712, 0.6237], ["O", 0.3843, 0.8163, 0.8532], ["Pr", 0.9439, 0.682, 0.7628], ["O", 0.2117, 0.0515, 0.9611], ["O", 0.749, 0.3878, 0.6504], ["O", 0.5509, 0.2016, 0.6859], ["Ga", 0.603, 0.3491, 0.6718], ["Ga", 0.7003, 0.104, 0.7838], ["O", 0.6096, 0.6265, 0.8892], ["O", 0.5186, 0.2859, 0.78], ["O", 0.1417, 0.3913, 0.8926], ["Pr", 0.9632, 0.3356, 0.6412], ["Pr", 0.654, 0.3966, 0.5836], ["O", 0.9814, 0.2333, 0.7003], ["O", 0.7222, 0.4476, 0.5106], ["Pr", 0.9732, 0.3246, 0.7681], ["O", 0.5563, 0.2785, 0.5347], ["O", 0.6117, 0.4547, 0.8314], ["Pr", 0.242, 0.2718, 0.9364], ["Pr", 0.9558, 0.668, 0.5932], ["O", 0.77, 0.2858, 0.8953], ["O", 0.3083, 0.3431, 0.5831], ["Pr", 0.4302, 0.5587, 0.6974], ["Ga", 0.1019, 0.1336, 0.7153], ["O", 0.4975, 0.4389, 0.4652], ["Pr", 0.3463, 0.5458, 0.5855], ["O", 0.7964, 0.974, 0.7942]]}, "structure_after_r2scan": {"lattice_angstrom": [[11.361, 0.0, 0.0], [0.0, 11.361, 0.0], [0.0, 0.0, 33.851]], "sites_fractional": [["Ge", 0.0247, 0.0154, 0.4179], ["Ge", 0.2401, 0.23, 0.4137], ["Ge", 0.9919, 0.4589, 0.4193], ["Ge", 0.2609, 0.7612, 0.4215], ["Ge", 0.4883, 0.9688, 0.4242], ["Ge", 0.7648, 0.2724, 0.4181], ["Ge", 0.5272, 0.5137, 0.4194], ["Ge", 0.7311, 0.729, 0.4232], ["Ge", 0.1248, 0.3646, 0.3732], ["Ge", 0.3889, 0.1173, 0.3799], ["Ge", 0.1288, 0.8726, 0.3773], ["Ge", 0.3736, 0.6184, 0.3813], ["Ge", 0.6353, 0.3834, 0.3746], ["Ge", 0.8722, 0.1217, 0.3802], ["Ge", 0.6254, 0.8671, 0.3794], ["Ge", 0.8807, 0.6197, 0.3835], ["Ge", 0.9935, 0.2425, 0.3344], ["Ge", 0.2548, 0.0015, 0.3361], ["Ge", 0.9988, 0.747, 0.3375], ["Ge", 0.2504, 0.4999, 0.3359], ["Ge", 0.5038, 0.2514, 0.3366], ["Ge", 0.7477, 0.997, 0.3371], ["Ge", 0.4965, 0.7459, 0.3368], ["Ge", 0.7587, 0.5076, 0.3349], ["Ge", 0.125, 0.125, 0.2937], ["Ge", 0.375, 0.375, 0.2937], ["Ge", 0.125, 0.625, 0.2937], ["Ge", 0.375, 0.875, 0.2937], ["Ge", 0.625, 0.125, 0.2937], ["Ge", 0.875, 0.375, 0.2937], ["Ge", 0.625, 0.625, 0.2937], ["Ge", 0.875, 0.875, 0.2937], ["Ge", 0.0, 0.0, 0.2517], ["Ge", 0.25, 0.25, 0.2517], ["Ge", 0.0, 0.5, 0.2517], ["Ge", 0.25, 0.75, 0.2517], ["Ge", 0.5, 0.0, 0.2517], ["Ge", 0.75, 0.25, 0.2517], ["Ge", 0.5, 0.5, 0.2517], ["Ge", 0.75, 0.75, 0.2517], ["Ge", 0.125, 0.375, 0.2098], ["Ge", 0.375, 0.125, 0.2098], ["Ge", 0.125, 0.875, 0.2098], ["Ge", 0.375, 0.625, 0.2098], ["Ge", 0.625, 0.375, 0.2098], ["Ge", 0.875, 0.125, 0.2098], ["Ge", 0.625, 0.875, 0.2098], ["Ge", 0.875, 0.625, 0.2098], ["Ge", 0.0, 0.25, 0.1678], ["Ge", 0.25, 0.0, 0.1678], ["Ge", 0.0, 0.75, 0.1678], ["Ge", 0.25, 0.5, 0.1678], ["Ge", 0.5, 0.25, 0.1678], ["Ge", 0.75, 0.0, 0.1678], ["Ge", 0.5, 0.75, 0.1678], ["Ge", 0.75, 0.5, 0.1678], ["Ge", 0.125, 0.125, 0.1259], ["Ge", 0.375, 0.375, 0.1259], ["Ge", 0.125, 0.625, 0.1259], ["Ge", 0.375, 0.875, 0.1259], ["Ge", 0.625, 0.125, 0.1259], ["Ge", 0.875, 0.375, 0.1259], ["Ge", 0.625, 0.625, 0.1259], ["Ge", 0.875, 0.875, 0.1259], ["Ge", 0.9979, 0.0021, 0.0825], ["Ge", 0.2491, 0.2526, 0.0822], ["Ge", 0.997, 0.5001, 0.0836], ["Ge", 0.2469, 0.7532, 0.0854], ["Ge", 0.4993, 0.0035, 0.0844], ["Ge", 0.7487, 0.2508, 0.0833], ["Ge", 0.4988, 0.5013, 0.082], ["Ge", 0.748, 0.7512, 0.0821], ["Ge", 0.1208, 0.3779, 0.0399], ["Ge", 0.38, 0.129, 0.0407], ["Ge", 0.1221, 0.8722, 0.0422], ["Ge", 0.3682, 0.6327, 0.0426], ["Ge", 0.6252, 0.3735, 0.0397], ["Ge", 0.8723, 0.1279, 0.0393], ["Ge", 0.6204, 0.8814, 0.0409], ["Ge", 0.8716, 0.6219, 0.0404], ["Ge", 0.9784, 0.2711, 0.9966], ["Ge", 0.2663, 0.9843, 0.0034], ["Ge", 0.012, 0.7323, 0.0002], ["Ge", 0.2226, 0.5315, 0.001], ["Ge", 0.5193, 0.2344, 0.9955], ["Ge", 0.7263, 0.0222, 0.9979], ["Ge", 0.4715, 0.779, 0.0012], ["Ge", 0.768, 0.4781, 0.9973], ["Ga", 0.2441, 0.451, 0.8556], ["O", 0.9819, 0.5507, 0.6587], ["O", 0.364, 0.8463, 0.7221], ["O", 0.7037, 0.5258, 0.9533], ["O", 0.6779, 0.233, 0.4582], ["Pr", 0.6796, 0.4007, 0.7706], ["O", 0.1622, 0.2532, 0.7473], ["O", 0.6158, 0.631, 0.4408], ["O", 0.9073, 0.0608, 0.8797], ["O", 0.373, 0.8635, 0.438], ["O", 0.6099, 0.4561, 0.7096], ["Pr", 0.2487, 0.7173, 0.7616], ["Pr", 0.3778, 0.8311, 0.5146], ["O", 0.2852, 0.3218, 0.8249], ["O", 0.5454, 0.846, 0.5506], ["O", 0.7959, 0.7657, 0.7231], ["O", 0.0029, 0.6358, 0.5259], ["O", 0.1213, 0.635, 0.9803], ["Pr", 0.5773, 0.8211, 0.7294], ["O", 0.2144, 0.7302, 0.47], ["Pr", 0.9678, 0.2597, 0.875], ["O", 0.4732, 0.0679, 0.8864], ["O", 0.2185, 0.5926, 0.8317], ["O", 0.2672, 0.6241, 0.6495], ["O", 0.0564, 0.1743, 0.8157], ["O", 0.0705, 0.4753, 0.4641], ["O", 0.861, 0.502, 0.7429], ["Pr", 0.9914, 0.9755, 0.8046], ["O", 0.7732, 0.7779, 0.4698], ["O", 0.2797, 0.2823, 0.4606], ["Ga", 0.1958, 0.3909, 0.4878], ["Pr", 0.9177, 0.4246, 0.5259], ["O", 0.3966, 0.4644, 0.8785], ["O", 0.117, 0.1809, 0.6021], ["Pr", 0.8663, 0.9077, 0.5164], ["O", 0.8254, 0.7508, 0.641], ["O", 0.2535, 0.7151, 0.553], ["O", 0.8797, 0.3812, 0.9801], ["O", 0.2111, 0.1338, 0.8827], ["O", 0.5659, 0.0221, 0.7572], ["O", 0.0988, 0.7976, 0.7984], ["Pr", 0.2647, 0.9055, 0.6662], ["O", 0.0971, 0.737, 0.7094], ["O", 0.3281, 0.0175, 0.5258], ["O", 0.6905, 0.8869, 0.8721], ["Pr", 0.6773, 0.651, 0.524], ["Ga", 0.571, 0.0674, 0.6485], ["O", 0.1052, 0.2873, 0.52], ["Ga", 0.146, 0.3192, 0.5734], ["O", 0.1645, 0.3569, 0.6606], ["O", 0.4432, 0.6316, 0.76], ["O", 0.0302, 0.988, 0.5507], ["Pr", 0.4847, 0.2821, 0.8418], ["O", 0.5366, 0.9931, 0.4715], ["Ga", 0.1582, 0.6431, 0.5144], ["O", 0.5336, 0.7155, 0.9597], ["O", 0.0149, 0.0023, 0.7354], ["Pr", 0.6395, 0.795, 0.6137], ["O", 0.2506, 0.5073, 0.5183], ["O", 0.4597, 0.2969, 0.9528], ["Pr", 0.3311, 0.241, 0.6414], ["O", 0.9423, 0.8027, 0.9613], ["Pr", 0.7334, 0.7508, 0.9236], ["O", 0.1893, 0.5273, 0.7259], ["Pr", 0.003, 0.9877, 0.9325], ["Pr", 0.7634, 0.48, 0.8758], ["O", 0.7933, 0.7757, 0.5615], ["Pr", 0.4915, 0.5184, 0.9364], ["O", 0.1379, 0.1206, 0.4322], ["O", 0.1136, 0.8745, 0.8911], ["O", 0.3351, 0.0871, 0.8051], ["O", 0.8034, 0.5383, 0.5737], ["O", 0.0432, 0.4396, 0.5832], ["Ga", 0.7824, 0.135, 0.5839], ["O", 0.6244, 0.1285, 0.9767], ["Pr", 0.0542, 0.7042, 0.8612], ["Ga", 0.1275, 0.6005, 0.6786], ["O", 0.6263, 0.1427, 0.6029], ["O", 0.2366, 0.0957, 0.6903], ["O", 0.0009, 0.9768, 0.467], ["Pr", 0.695, 0.0929, 0.8973], ["Pr", 0.8862, 0.9178, 0.6775], ["O", 0.3673, 0.3423, 0.7053], ["Pr", 0.3124, 0.9485, 0.9022], ["O", 0.0323, 0.2149, 0.9512], ["O", 0.8857, 0.7668, 0.8189], ["Pr", 0.4986, 0.9636, 0.8256], ["O", 0.0697, 0.926, 0.6395], ["Ga", 0.2166, 0.1752, 0.8286], ["O", 0.6342, 0.1299, 0.8314], ["Ga", 0.0338, 0.0387, 0.6023], ["Pr", 0.5413, 0.076, 0.5352], ["Pr", 0.7719, 0.5818, 0.6819], ["O", 0.5783, 0.6849, 0.6717], ["O", 0.2935, 0.4715, 0.9604], ["O", 0.7776, 0.9697, 0.9522], ["O", 0.8763, 0.6454, 0.8922], ["Pr", 0.1511, 0.0866, 0.507], ["O", 0.4904, 0.4017, 0.6346], ["Pr", 0.4761, 0.6346, 0.8336], ["Ga", 0.6035, 0.3489, 0.4882], ["O", 0.8381, 0.2836, 0.5735], ["Ga", 0.2088, 0.3692, 0.7124], ["O", 0.7847, 0.2245, 0.7654], ["O", 0.7486, 0.0512, 0.5389], ["O", 0.6064, 0.7841, 0.8], ["O", 0.54, 0.5851, 0.5702], ["Ga", 0.7437, 0.8398, 0.8231], ["O", 0.3672, 0.8822, 0.9788], ["O", 0.4178, 0.0186, 0.6374], ["O", 0.8804, 0.363, 0.4395], ["O", 0.6631, 0.9425, 0.6649], ["O", 0.8982, 0.3993, 0.828], ["Pr", 0.4027, 0.1588, 0.7412], ["O", 0.8815, 0.0704, 0.6215], ["O", 0.3859, 0.8172, 0.8546], ["Pr", 0.9434, 0.6869, 0.7577], ["O", 0.2084, 0.0474, 0.9601], ["O", 0.7462, 0.3829, 0.6484], ["O", 0.5437, 0.1928, 0.6825], ["Ga", 0.6016, 0.3407, 0.6708], ["Ga", 0.6949, 0.1009, 0.7813], ["O", 0.6042, 0.6228, 0.8884], ["O", 0.5196, 0.2781, 0.777], ["O", 0.138, 0.3855, 0.8907], ["Pr", 0.9571, 0.331, 0.6399], ["Pr", 0.6482, 0.3957, 0.5823], ["O", 0.9728, 0.2284, 0.6986], ["O", 0.7144, 0.4513, 0.5086], ["Pr", 0.9656, 0.3185, 0.7665], ["O", 0.5508, 0.2781, 0.5327], ["O", 0.6066, 0.4524, 0.8305], ["Pr", 0.2394, 0.2696, 0.9343], ["Pr", 0.95, 0.6574, 0.5938], ["O", 0.7705, 0.2839, 0.8957], ["O", 0.3, 0.3439, 0.5825], ["Pr", 0.4279, 0.5478, 0.6963], ["Ga", 0.0934, 0.1306, 0.714], ["O", 0.49, 0.4358, 0.4617], ["Pr", 0.3434, 0.545, 0.5853], ["O", 0.791, 0.9714, 0.7925]]}, "definitions": "The barrier for holes is the channel's valence edge less the insulator's, and that for electrons is the insulator's conduction edge less the channel's. By our own rule, the glass's valence edge passes over one filled level for every 20 anions, which in oxides usually puts it 0.2 to 0.7 eV under the highest, and with nitrogen can put it further. Its conduction edge passes over up to as many empty levels that are spread over fewer than ten atoms.", "run_times": ["r²SCAN and HSE06 on the channel's crystal in our DFT code (8 atoms): 44 s on 16 vCPUs (Intel Xeon).", "melt, quench and vibrations of the glass with PET-MAD, 6 runs (100 atoms): 1,234 to 2,004 s each on 4 vCPUs (AMD EPYC, Intel Xeon).", "r²SCAN relaxation of the glass in our DFT code, 6 runs (100 atoms): 270 to 1,003 s each on 16 vCPUs (AMD EPYC, Intel Xeon).", "levels of the glass in our DFT code, once with HSE06 and twice with dielectric-dependent PBE0, 6 runs (100 atoms): 258 to 734 s each on 16 vCPUs (AMD EPYC, Intel Xeon).", "melt and quench of the insulator on the channel with PET-MAD, 10 runs (229 atoms): 833 to 2,059 s each on 16 vCPUs (AMD EPYC, Intel Xeon).", "r²SCAN relaxation of the stack in our DFT code, 10 runs (229 atoms): 389 to 681 s each on 16 vCPUs (AMD EPYC, Intel Xeon)."]}